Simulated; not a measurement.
{"formula": "La2Pd2O5", "space_group": "P4_2/m", "property": "electric field gradients and quadrupole couplings", "method": {"name": "r²SCAN", "program": "dft", "known_error": "In our tests on 74 crystals, 83 quadrupole couplings of various elements lay typically 10% from the measured ones, and within 25% four times in five, though small ones can be far off."}, "notes": ["The gradients are for atoms at rest. Vzz is the tensor's principal value of largest size. A coupling is the size of eQVzz/h, for the isotope's tabulated quadrupole moment Q (Stone, IAEA, INDC(NDS)-0833, 2021). A site's number counts its element's sites in the structure's order.", "The remaining notes are on the crystal's structure and ground state.", "In our tests on compounds of Rh, Ir, Pd, Pt or Au with oxygen or a halogen, the gap in r²SCAN was typically 30 to 50% narrower than HSE06's, which may itself be too wide."], "caution": "Some of these results are doubtful; see the notes after them.", "values": {"sites": {"La": {"Vzz_1e21_V_per_m2": -6.98, "asymmetry": 0.81, "Vzz_axis": "at right angles to c", "isotope": "139La", "quadrupole_coupling_size_MHz": 34.8, "highest_NQR_line_MHz": 6.93}, "Pd": {"Vzz_1e21_V_per_m2": null}, "O1": {"Vzz_1e21_V_per_m2": -0.99, "asymmetry": 0.0, "isotope": "17O", "quadrupole_coupling_size_MHz": 0.613, "highest_NQR_line_MHz": 0.184}, "O2": {"Vzz_1e21_V_per_m2": -8.9, "asymmetry": 0.88, "isotope": "17O", "quadrupole_coupling_size_MHz": 5.51, "highest_NQR_line_MHz": 1.49}}}, "structure": {"cell": {"a": 6.711, "c": 5.625}, "sites": [["La", "4j", 0.1079, 0.2632, 0], ["Pd", "4j", 0.4052, 0.6898, 0], ["O", "2e", 0, 0, 0.25], ["O", "8k", 0.2018, 0.5944, 0.2423]], "relaxed_in": "r²SCAN", "starting_structure": "a measured one from the Crystallography Open Database"}, "ground_state": {"method": "r²SCAN", "program": "dft", "energy_above_hull_meV_per_atom": 0, "magnetic_order": "none"}, "notes_on_the_results": {"notes": ["In 10²¹ V/m², Vzz comes out as −10.2 (asymmetry 0.18) at Pd. That isn't given as a value, since it's what is left of large parts that cancel, on which our codes have disagreed.", "Where the asymmetry is near 1, Vzz's sign and axis say little."]}, "run_times": {"this_property": ["r²SCAN single point with electric field gradients (18 atoms, 144 k-points): 20 s on 4 vCPUs (AMD EPYC)."]}}